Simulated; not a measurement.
{"formula": "Rb3DyHo2S6", "space_group": "C2/m", "property": "band gap", "method": {"name": "HSE06, without phonons or spin–orbit coupling", "program": "our DFT code", "known_error": "In our tests on six semiconductors with 4f electrons in the core, HSE06's gap was narrower than the measured one, mostly an edge of absorption, by 0.35 eV on average and by up to 0.6."}, "notes": ["HSE06's band edges were sought on its k-mesh, at points where the ground state's bands lie at or near their edges, and where its own levels pointed to a narrower gap. So a place that symmetry doesn't fix is usually taken from those bands, and is only rough.", "Real 4f levels can lie within the gap, and absorb light below it.", "Coordinates of k are in the reciprocal axes of the conventional cell.", "The remaining notes are on the crystal's structure and ground state.", "Dy and Ho are calculated as trivalent, with their 4f electrons held in the core, so those moments and levels are left out. Their PAW files are pslibrary's, regenerated with an added f projector that was set by agreement with VASP."], "structure": {"cell": {"a": 6.968, "b": 12.067, "c": 7.954, "beta": 106.98}, "sites": [["Rb", "2a", 0, 0, 0], ["Rb", "4g", 0, 0.3336, 0], ["Dy", "2d", 0, 0.5, 0.5], ["Ho", "4h", 0, 0.1667, 0.5], ["S", "4i", 0.2299, 0, 0.6931], ["S", "8j", 0.2317, 0.3327, 0.6932]], "relaxed_in": "r²SCAN+rVV10", "starting_structure": "a calculated one from the Alexandria database"}, "values": {"band_gap_eV": 3.2, "gap_type": "indirect", "valence_top_at": "Γ", "conduction_bottom_at": "zone-boundary point k = (0, 1, 0)", "least_direct_gap_eV": 3.63, "least_direct_gap_at": "near k = (0.5, 0.39, −0.5)"}, "ground_state": {"method": "r²SCAN+rVV10", "program": "our DFT code", "energy_above_hull_meV_per_atom": 0, "band_gap_eV": 2.6, "magnetic_order_without_4f_moments": "none"}, "run_times": {"this_property": ["Our DFT code, HSE06 single point with band energies (12 atoms, 30 k-points, bands at 5 k-points): 4.1 min on 16 vCPUs (Intel Xeon)."]}}